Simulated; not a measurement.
{"formula": "Nb12WO33", "space_group": "C2", "property": "large polarons", "method": {"name": "r²SCAN, by Fröhlich's model and Feynman's solution of it, from the band masses, the Born charges and the vibrations at Γ", "program": "dft", "known_error": "In our tests on six simple semiconductors and halides, the electrons' coupling lay within 20% of the value that follows from measurements in five (listed by Devreese, arXiv:cond-mat/0004497) and was half of it in CuCl (whose measured phonon we took from memory), and holes, edges of d or f bands and compounds of Pb, Bi or Po weren't tested."}, "notes": ["Spin–orbit coupling is left out. Where an edge is made of the levels of W, other than s levels, it can change that carrier's mass severalfold, and the other values change with the mass.", "Masses are in electron masses, at the polar phonons' energy from each band edge, and α is the Fröhlich coupling. The model leaves out short-range forces, which can trap a carrier whatever its α.", "Here k is in the reciprocal vectors of the cell that is given.", "The remaining notes are on the crystal's structure and ground state.", "The gap in r²SCAN is typically 20 to 30% too narrow, by our tests."], "structure": {"cell": {"a": 22.432, "b": 3.822, "c": 17.837, "beta": 123.4}, "sites": [["Nb", "4c", 0.035, 0.0085, 0.2867], ["Nb", "4c", 0.0828, -0.0323, 0.619], ["Nb", "4c", 0.1311, 0.5122, 0.2324], ["Nb", "4c", 0.1333, 0.9962, 0.9543], ["Nb", "4c", 0.2011, 0.0061, 0.5262], ["Nb", "4c", 0.248, 0.5003, 0.1375], ["W", "2a", 0, 0.2537, 0], ["O", "2b", 0, -0.0071, 0.5], ["O", "4c", 0.0241, 0.0035, 0.6735], ["O", "4c", 0.0338, 0.5079, 0.0986], ["O", "4c", 0.0496, 0.0037, 0.8442], ["O", "4c", 0.0496, 0.5077, 0.2708], ["O", "4c", 0.072, 1.0018, 0.0137], ["O", "4c", 0.0903, 0.494, 0.6313], ["O", "4c", 0.1055, 0.0087, 0.2316], ["O", "4c", 0.1223, 0.007, 0.4038], ["O", "4c", 0.1479, 0.0019, 0.5749], ["O", "4c", 0.1494, 0.5006, 0.9908], ["O", "4c", 0.1748, -0.0022, 0.7504], ["O", "4c", 0.1793, 0.5054, 0.1763], ["O", "4c", 0.1969, 0.0029, 0.9189], ["O", "4c", 0.2067, 0.5074, 0.349], ["O", "4c", 0.2218, 0.5063, 0.5195], ["O", "4c", 0.2243, 1.0013, 0.1029]], "relaxed_in": "r²SCAN", "starting_structure": "a calculated one from the Materials Project"}, "values": {"electron_frohlich_coupling": 2.37, "electron_polaron_binding_meV": 199, "electron_polaron_mass_m_e": 1.8, "hole_frohlich_coupling": null, "hole_polaron_binding_meV": null, "hole_polaron_mass_m_e": null, "mean_longitudinal_polar_phonon_meV": 81}, "ground_state": {"method": "r²SCAN", "program": "dft", "energy_above_hull_meV_per_atom": 0, "magnetic_order": "none"}, "notes_on_the_results": {"notes": ["ε∞ is 5.08 and ε₀ is 43.4, and 1/ε∞ − 1/ε₀, as a mean over directions, is 0.174. The longitudinal polar modes that screen most lie between 43 and 121 meV.", "Electrons, at Γ: the conductivity mass is 1.0, and α uses ⟨√m⟩² = 1.0. Summed over the polar modes, α is 2.37, and with a mean phonon of 81 meV the length √(ħ/2mω) is 6.7 Å. The polaron is bound by 199 meV, and its mass is 1.8. With the band's anisotropy, the coupling adds to the polaron's mass, to first order, as α = 2.97 would in a round band. By direction and band, the masses run from about 0.43 to 3.2 or more, so one mass stands for them only roughly.", "Holes, at the zone-boundary point k = (0.5, 0.5, 0): by our interpolation, one of their bands is flat, or curves the other way, in some direction, so no mass is given, and the model isn't applied.", "Each band within 0.12 eV of an edge is calculated out to 0.4 Å⁻¹ from it, and interpolated smoothly between the calculated directions. The conductivity mass is from the carriers' mean squared speed in those bands, by Boltzmann's weights. Their kT is set to two fifths of the phonons' energy, so that a parabolic band's current would be carried at that energy.", "For the coupling and the range of masses, a band is taken as a parabola in each direction, which understates α and the polaron's mass where it flattens further out. Where it doesn't reach the phonons' energy, the parabola is fitted where it comes nearest to that, and is rough. In the coupling, a split-off band counts by its Boltzmann factor at 300 K, or is left out if it's over 0.04 eV away and flat in some direction. A polaron's mass is the conductivity mass times the factor that Feynman's whole solution gives for the ellipsoid that best fits its band."]}, "run_times": {"this_property": ["r²SCAN DFPT Γ-point phonons, permittivity and Born charges with their ground state (46 atoms, 40 k-points, further k-points of its own for the field's response): 12 min on 16 vCPUs (AMD EPYC).", "r²SCAN single point with band energies, 7 runs (46 atoms, 24 k-points): from 19 s (bands at 1 k-point) to 2.8 min (bands at 189 k-points) on 16 vCPUs, summing to 8.7 min.", "Together these used 5.6 vCPU-hours."]}}